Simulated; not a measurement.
{"material": "amorphous Al₀.₉Zr₀.₁O₁.₁₃N₀.₂₈ on GaN", "family": "amorphous insulators on GaN and silicon carbide", "design": {"channel": "GaN", "host": "Al", "guest": "Zr", "share": 0.1, "nitrogen": 0.2}, "what": "one cell of amorphous Al₀.₉Zr₀.₁O₁.₁₃N₀.₂₈", "formula": "Al46Zr5N14O58", "method": "Quenched from the melt with the learned potential PET-MAD, which also gave the vibrations, and relaxed with its cell in r²SCAN (our DFT code). The gap with vibrations is from one snapshot, so its difference from the gap at rest is noisy. A gap is at Γ. It passes over one filled level for every 20 anions, and up to as many empty ones that are spread over fewer than ten atoms. The optical permittivity is from r²SCAN in VASP.", "check_against_measurements": {"summary": "Barriers for holes were compared with 18 photoemission values from three groups, mostly of simple oxides on GaN. A change of insulator within one group's values was 0.63 eV off, against 1.03 eV for predicting no change, but among the metal oxides alone it was hardly better than predicting no change. Barriers for electrons failed the same check (1.6 eV off, no better than no change), and oxynitrides, the interface's own dipole and the other properties are unchecked.", "properties": {"barrier for holes": {"bar": "missed, with an error in a change of 0.63 eV, where 0.5 was allowed and predicting no change gives 1.03", "least_change_taken_as_resolved": "0.65 eV"}}, "failed": {"barrier for electrons": "an error in a change of 1.63 eV, against a bar of 0.50 and 1.60 for predicting no change"}}, "known_limit": "Against 12 measured cases on GaN and SiC, ten of this method's conduction edges were within about 0.8 eV, as often high as low. MgO's was about 3 eV too low, and that of an oxide of Al and Ti 1.5 eV too high. So a change in the barrier for electrons between insulators was no better than predicting none.", "caveats": ["By our own rule, a cell is partly crystallised if its cations' strongest Bragg peak is over half a perfect crystal's. Glassy ones have 0.15 to 0.4 of it, and some lie between.", "The hybrid's gaps of these glasses can miss those of real films by about 2 eV either way. Silica's is 9.9 eV against a measured 8.9 (Afanas'ev and Stesmans, 2000), and MgO's barriers on GaN are 2.3 eV for holes and 0.1 for electrons, against a measured 1.2 and 2.8 (Supardan and colleagues, 2019)."], "quench_ps": 13.8, "partly_crystallised": false, "gap_ev": {"r2scan": 4.051, "hse06": 4.935, "dielectric_dependent_pbe0": 6.252, "dielectric_dependent_pbe0_with_vibrations": 5.948}, "cations": {"Al": {"anions_around": 4.37, "median_bond_angstrom": 1.827}, "Zr": {"anions_around": 5.8, "median_bond_angstrom": 2.137}}, "largest_force_left_ev_angstrom": 0.02, "structure_from_learned_potential": {"lattice_angstrom": [[11.355, 0.0, 0.0], [0.0, 11.355, 0.0], [0.0, 0.0, 11.355]], "sites_fractional": [["Al", 0.2636, 0.9312, 0.2228], ["O", 0.7406, 0.626, 0.8092], ["O", 0.3992, 0.8458, 0.9695], ["O", 0.1624, 0.148, 0.7847], ["Al", 0.1125, 0.3374, 0.4708], ["Al", 0.9477, 0.696, 0.013], ["O", 0.7233, 0.2534, 0.8504], ["Al", 0.131, 0.5524, 0.877], ["Al", 0.5357, 0.1011, 0.6917], ["Al", 0.6548, 0.8547, 0.5512], ["Al", 0.435, 0.7218, 0.5926], ["O", 0.201, 0.2738, 0.1063], ["O", 0.5973, 0.2273, 0.4615], ["O", 0.08, 0.454, 0.2589], ["O", 0.952, 0.8504, 0.9931], ["Al", 0.4523, 0.45, 0.4231], ["Al", 0.4927, 0.3668, 0.8174], ["O", 0.7901, 0.0904, 0.736], ["Al", 0.8841, 0.9608, 0.3443], ["Al", 0.9651, 0.8272, 0.602], ["N", 0.4468, 0.5995, 0.3683], ["Al", 0.0984, 0.3086, 0.2186], ["O", 0.9702, 0.6807, 0.6572], ["O", 0.5825, 0.462, 0.5165], ["O", 0.2646, 0.6399, 0.184], ["O", 0.5336, 0.5046, 0.7762], ["O", 0.5401, 0.3601, 0.971], ["Zr", 0.6969, 0.5852, 0.019], ["O", 0.086, 0.491, 0.487], ["O", 0.3699, 0.8488, 0.2958], ["Zr", 0.7958, 0.8986, 0.0976], ["O", 0.6004, 0.7063, 0.5954], ["O", 0.2673, 0.8989, 0.7937], ["Al", 0.8736, 0.2248, 0.5104], ["O", 0.1873, 0.0386, 0.5501], ["O", 0.1555, 0.2358, 0.3526], ["O", 0.5686, 0.8439, 0.4164], ["N", 0.1971, 0.8842, 0.0817], ["O", 0.8849, 0.427, 0.7622], ["Al", 0.3187, 0.1707, 0.1078], ["Al", 0.6039, 0.8859, 0.2664], ["N", 0.6117, 0.9489, 0.0981], ["N", 0.829, 0.0765, 0.4594], ["Al", 0.6916, 0.3196, 0.9795], ["Al", 0.5842, 0.6475, 0.7891], ["Al", 0.7134, 0.0958, 0.8665], ["Zr", 0.1168, 0.2337, 0.9378], ["Al", 0.3398, 0.7587, 0.8476], ["Al", 0.119, 0.8338, 0.4242], ["Al", 0.8143, 0.7069, 0.271], ["O", 0.377, 0.1176, 0.6771], ["O", 0.3795, 0.0999, 0.4296], ["O", 0.1636, 0.9537, 0.3423], ["N", 0.3005, 0.1073, 0.9636], ["O", 0.9481, 0.2576, 0.8865], ["Al", 0.3263, 0.2744, 0.6286], ["O", 0.5571, 0.7456, 0.1824], ["O", 0.9686, 0.8609, 0.4392], ["Al", 0.5426, 0.3484, 0.1492], ["Al", 0.9154, 0.1252, 0.0824], ["O", 0.9556, 0.2614, 0.1518], ["N", 0.5873, 0.0062, 0.5679], ["O", 0.1493, 0.5116, 0.7325], ["O", 0.2859, 0.0822, 0.227], ["Al", 0.207, 0.7168, 0.0631], ["Al", 0.4838, 0.1955, 0.3548], ["O", 0.454, 0.7334, 0.7496], ["Al", 0.5738, 0.6136, 0.2695], ["Al", 0.852, 0.0175, 0.6211], ["N", 0.8062, 0.4314, 0.0179], ["O", 0.1411, 0.8089, 0.5802], ["O", 0.9577, 0.1955, 0.6385], ["O", 0.953, 0.6425, 0.3134], ["Al", 0.0932, 0.1217, 0.6473], ["O", 0.9603, 0.3225, 0.4377], ["Al", 0.5974, 0.1058, 0.1517], ["O", 0.3445, 0.3087, 0.7914], ["Al", 0.2825, 0.9501, 0.9536], ["Al", 0.3188, 0.152, 0.8156], ["N", 0.9353, 0.9985, 0.1884], ["Al", 0.8501, 0.2645, 0.7474], ["Zr", 0.8966, 0.4981, 0.4064], ["O", 0.5913, 0.5054, 0.1496], ["O", 0.9958, 0.9727, 0.6596], ["Al", 0.1032, 0.6074, 0.2506], ["O", 0.4667, 0.2019, 0.1387], ["Al", 0.6237, 0.327, 0.5766], ["Al", 0.4622, 0.9602, 0.4549], ["O", 0.3758, 0.8679, 0.5562], ["Al", 0.8189, 0.345, 0.1621], ["N", 0.2324, 0.6669, 0.9156], ["Al", 0.2476, 0.9183, 0.6346], ["O", 0.7704, 0.2952, 0.6022], ["O", 0.5685, 0.0593, 0.8356], ["O", 0.8071, 0.4066, 0.297], ["O", 0.0495, 0.0851, 0.01], ["Al", 0.3329, 0.6946, 0.3125], ["O", 0.5452, 0.268, 0.696], ["O", 0.4788, 0.3467, 0.2995], ["Al", 0.9342, 0.4256, 0.9117], ["O", 0.176, 0.7004, 0.3703], ["O", 0.0633, 0.6701, 0.1103], ["O", 0.5801, 0.7033, 0.9435], ["N", 0.5785, 0.0575, 0.3104], ["Al", 0.2259, 0.095, 0.3904], ["O", 0.9712, 0.5936, 0.8981], ["O", 0.092, 0.4158, 0.9471], ["N", 0.7129, 0.6202, 0.3561], ["Al", 0.859, 0.5759, 0.716], ["O", 0.8003, 0.0623, 0.9941], ["O", 0.3185, 0.6279, 0.5809], ["Al", 0.6661, 0.088, 0.4461], ["O", 0.8063, 0.548, 0.5651], ["Zr", 0.1484, 0.6106, 0.5985], ["O", 0.3708, 0.3542, 0.5093], ["Al", 0.5325, 0.8175, 0.0414], ["O", 0.8021, 0.8657, 0.6014], ["Al", 0.0472, 0.9429, 0.0755], ["Al", 0.6685, 0.5911, 0.5045], ["N", 0.8064, 0.6994, 0.0988], ["O", 0.1748, 0.2604, 0.5896], ["N", 0.6875, 0.2479, 0.1282], ["N", 0.7694, 0.8642, 0.2795]]}, "structure_after_r2scan": {"lattice_angstrom": [[11.584, -0.009, -0.197], [-0.009, 11.182, 0.047], [-0.197, 0.047, 11.181]], "sites_fractional": [["Al", 0.2635, 0.9289, 0.2237], ["O", 0.7422, 0.6267, 0.819], ["O", 0.3961, 0.8434, 0.9745], ["O", 0.1655, 0.1554, 0.7771], ["Al", 0.1099, 0.3502, 0.4473], ["Al", 0.947, 0.6923, 0.0171], ["O", 0.7226, 0.2556, 0.8489], ["Al", 0.1245, 0.5494, 0.8794], ["Al", 0.5282, 0.0987, 0.6858], ["Al", 0.6556, 0.8555, 0.5562], ["Al", 0.4302, 0.715, 0.592], ["O", 0.2038, 0.273, 0.1013], ["O", 0.5955, 0.2273, 0.457], ["O", 0.1097, 0.4413, 0.2803], ["O", 0.9536, 0.8476, 0.9945], ["Al", 0.4538, 0.451, 0.4223], ["Al", 0.4942, 0.368, 0.8107], ["O", 0.7933, 0.0929, 0.735], ["Al", 0.8859, 0.967, 0.3406], ["Al", 0.9666, 0.8289, 0.603], ["N", 0.4526, 0.6075, 0.378], ["Al", 0.1018, 0.3014, 0.2119], ["O", 0.973, 0.6828, 0.6649], ["O", 0.5838, 0.4617, 0.5175], ["O", 0.2676, 0.637, 0.1906], ["O", 0.541, 0.5062, 0.7727], ["O", 0.5403, 0.3595, 0.9684], ["Zr", 0.6975, 0.5878, 0.0186], ["O", 0.0693, 0.5003, 0.4924], ["O", 0.3701, 0.8527, 0.3081], ["Zr", 0.7991, 0.902, 0.0938], ["O", 0.5993, 0.7072, 0.6077], ["O", 0.2676, 0.8968, 0.7927], ["Al", 0.8729, 0.229, 0.5071], ["O", 0.1873, 0.0414, 0.5465], ["O", 0.1485, 0.2251, 0.3466], ["O", 0.5775, 0.8407, 0.4151], ["N", 0.195, 0.8798, 0.0818], ["O", 0.886, 0.4215, 0.7692], ["Al", 0.3212, 0.171, 0.1058], ["Al", 0.6137, 0.8879, 0.265], ["N", 0.6184, 0.9529, 0.0924], ["N", 0.8254, 0.0788, 0.4568], ["Al", 0.6893, 0.3198, 0.9796], ["Al", 0.5873, 0.6527, 0.7846], ["Al", 0.711, 0.0957, 0.8601], ["Zr", 0.1214, 0.2321, 0.9333], ["Al", 0.3385, 0.7532, 0.8498], ["Al", 0.1171, 0.8343, 0.4251], ["Al", 0.816, 0.706, 0.2736], ["O", 0.3725, 0.1157, 0.6733], ["O", 0.3808, 0.098, 0.4258], ["O", 0.1637, 0.9515, 0.3383], ["N", 0.3011, 0.1063, 0.9606], ["O", 0.9417, 0.2471, 0.9076], ["Al", 0.3178, 0.278, 0.6202], ["O", 0.5577, 0.7513, 0.1832], ["O", 0.9696, 0.8611, 0.4372], ["Al", 0.5437, 0.3524, 0.1481], ["Al", 0.9218, 0.1356, 0.0576], ["O", 0.9564, 0.2656, 0.1519], ["N", 0.5854, 0.0046, 0.5668], ["O", 0.1447, 0.5014, 0.7367], ["O", 0.2868, 0.0809, 0.2236], ["Al", 0.2058, 0.71, 0.0664], ["Al", 0.4819, 0.1931, 0.3474], ["O", 0.4481, 0.7282, 0.7515], ["Al", 0.5746, 0.6192, 0.2736], ["Al", 0.8551, 0.0202, 0.6206], ["N", 0.8035, 0.4314, 0.0227], ["O", 0.1426, 0.8105, 0.5828], ["O", 0.9568, 0.1987, 0.6405], ["O", 0.9517, 0.6317, 0.3141], ["Al", 0.0931, 0.1286, 0.6375], ["O", 0.959, 0.3243, 0.4327], ["Al", 0.5975, 0.1066, 0.1498], ["O", 0.348, 0.3118, 0.7833], ["Al", 0.2787, 0.9465, 0.953], ["Al", 0.3199, 0.1546, 0.8122], ["N", 0.9359, 0.0053, 0.1827], ["Al", 0.8477, 0.2614, 0.7477], ["Zr", 0.8859, 0.501, 0.4228], ["O", 0.59, 0.5109, 0.1503], ["O", 0.998, 0.9766, 0.6564], ["Al", 0.1035, 0.5999, 0.2608], ["O", 0.4668, 0.2021, 0.1404], ["Al", 0.6251, 0.3241, 0.5758], ["Al", 0.4607, 0.9509, 0.442], ["O", 0.3765, 0.865, 0.5534], ["Al", 0.8172, 0.3415, 0.1698], ["N", 0.2297, 0.6624, 0.9164], ["Al", 0.2535, 0.9205, 0.6319], ["O", 0.7715, 0.2987, 0.5978], ["O", 0.5698, 0.0548, 0.8305], ["O", 0.8011, 0.4086, 0.3027], ["O", 0.0576, 0.0825, 0.0066], ["Al", 0.332, 0.6951, 0.3211], ["O", 0.5454, 0.2654, 0.6929], ["O", 0.4775, 0.3507, 0.2963], ["Al", 0.9295, 0.4185, 0.9226], ["O", 0.1751, 0.7001, 0.3722], ["O", 0.0653, 0.6566, 0.1128], ["O", 0.5851, 0.712, 0.9401], ["N", 0.5754, 0.0535, 0.3078], ["Al", 0.2274, 0.0935, 0.3893], ["O", 0.9669, 0.5933, 0.8958], ["O", 0.0847, 0.4133, 0.9536], ["N", 0.7147, 0.6237, 0.3631], ["Al", 0.8641, 0.5789, 0.7321], ["O", 0.8024, 0.0617, 0.9858], ["O", 0.3115, 0.623, 0.5819], ["Al", 0.6635, 0.0867, 0.4462], ["O", 0.8022, 0.5541, 0.5793], ["Zr", 0.1452, 0.6111, 0.6066], ["O", 0.3678, 0.3579, 0.5036], ["Al", 0.5347, 0.8228, 0.0385], ["O", 0.804, 0.8661, 0.6026], ["Al", 0.0473, 0.9424, 0.0792], ["Al", 0.6664, 0.5936, 0.5122], ["N", 0.8099, 0.6977, 0.1008], ["O", 0.1696, 0.2693, 0.5757], ["N", 0.6848, 0.2487, 0.1309], ["N", 0.7744, 0.8662, 0.2771]]}, "run_times": ["r²SCAN and HSE06 on the channel's crystal in our DFT code (4 atoms): 11 s on 16 vCPUs (Intel Xeon).", "melt, quench and vibrations of the glass with PET-MAD, 6 runs (123 atoms): 1,452 to 2,868 s each on 4 vCPUs (AMD EPYC, Intel Xeon).", "r²SCAN relaxation of the glass in our DFT code, 6 runs (123 atoms): 143 to 448 s each on 16 vCPUs (AMD EPYC, Intel Xeon).", "levels of the glass in our DFT code, once with HSE06 and twice with dielectric-dependent PBE0, 6 runs (123 atoms): 158 to 233 s each on 16 vCPUs (AMD EPYC, Intel Xeon).", "melt and quench of the insulator on the channel with PET-MAD, 10 runs (306 atoms): 778 to 1,897 s each on 16 vCPUs (AMD EPYC, Intel Xeon).", "r²SCAN relaxation of the stack in our DFT code, 10 runs (396 atoms): 290 to 830 s each on 16 vCPUs (AMD EPYC)."]}